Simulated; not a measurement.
{"formula": "BaRhZn2Ga", "space_group": "P4/mmm", "property": "orbital make-up of the electronic states", "method": {"name": "r²SCAN, with Löwdin's projections of the states", "program": "our DFT code", "known_error": "In our tests on 61 crystals, our DFT code and VASP agreed within 0.05 eV on a centre and 1 point on a share nine times in ten, but another choice of orbitals often changes a share by 10 to 60% of itself, and typically moves a centre by 0.1 eV, or by 0.3 for an early metal's d and 0.7 for a metal's p."}, "notes": ["Our DFT code projects the states on free atoms' orbitals, made orthogonal by Löwdin's method, and our own script averages over energy, so counts and shares are approximate.", "A shell's centre is the mean energy of the middle 80% of its filled states, over all its element's atoms, and its marks are the means around their 10% and 90% points. Its count includes its share of the bonds, so a formally empty shell has one too.", "In our tests against measurement (in arXiv:1505.05245 and arXiv:2007.11150), r²SCAN put the d states of Zn and Cd 1.6 to 3.2 eV too high.", "Energies are from the Fermi level, and states are counted down to −12 eV, or −17 for Ba 5p, Zn 3d, Ga 4s and Ga 4p. A shell may have gaps between its marks, so its centre is a mean and needn't be a level. Weight in a distant band can pull a mark far out, and the centre too.", "Densities of states are of both spins, and are converged to about 5%, except beside narrow peaks and in dips. Those at the Fermi level are averaged over about 0.1 eV, so beside a steep edge they take in its tail.", "The rest of the states lies in shells that aren't named, such as most elements' outer s, or in no orbital, as between the atoms. Most metals' empty p shells aren't projected on, so their neighbours' counts and shares take in part of that weight.", "The empty d shell of Ba is projected on for the shares, and not for the counts.", "The d shell of Ba is wide enough to take in part of the neighbours' states, so its weight at the Fermi level can be too high.", "These states are calculated without spin–orbit coupling, which would split Ba 5p."], "values": {"filled_shells": {"Ba 5p": {"electrons_per_atom": 6.0, "centre_eV": -14.23, "lower_mark_eV": -14.3, "upper_mark_eV": -14.0}, "Rh 4d": {"electrons_per_atom": 8.7, "centre_eV": -2.91, "lower_mark_eV": -4.7, "upper_mark_eV": -2.0}, "Zn 3d": {"electrons_per_atom": 10.0, "centre_eV": -7.27, "lower_mark_eV": -7.5, "upper_mark_eV": -7.1}, "Ga 4s": {"electrons_per_atom": 1.5, "centre_eV": -6.31, "lower_mark_eV": -7.7, "upper_mark_eV": -3.4}, "Ga 4p": {"electrons_per_atom": 2.7, "centre_eV": -2.45, "lower_mark_eV": -5.9, "upper_mark_eV": -0.5}}, "states_at_the_fermi_level_per_eV_per_atom": 0.47, "mean_states_per_eV_per_atom_in_ranges_from_the_fermi_level": {"−1.5 to 0 eV": 0.32, "−0.3 to 0 eV": 0.28, "0 to 0.3 eV": 0.61, "0 to 1.5 eV": 0.46}, "shares_at_the_fermi_level_percent": {"Ba 5d": 52, "Rh 4d": 18, "Ga 4p": 16, "Zn 3d": 1, "Ga 4s": 1, "the rest": 13}, "states_at_the_fermi_level_per_eV_per_atom_of_its_element": {"Ba 5d": 1.23, "Rh 4d": 0.42, "Zn 3d": 0.008, "Ga 4s": 0.013, "Ga 4p": 0.38}}, "structure": {"cell": {"a": 4.896, "c": 4.759}, "sites": [["Ba", "1a", 0, 0, 0], ["Rh", "1d", 0.5, 0.5, 0.5], ["Zn", "2e", 0, 0.5, 0.5], ["Ga", "1c", 0.5, 0.5, 0]], "relaxed_in": "r²SCAN", "starting_structure": "a calculated one from the Alexandria database"}, "ground_state": {"method": "r²SCAN", "program": "our DFT code", "energy_above_hull_meV_per_atom": 13, "magnetic_order": "none"}, "notes_on_the_results": {"notes": ["Within 1.5 eV of the Fermi level the density of states, per eV and atom and averaged over about 0.1 eV, is highest (0.72) at +0.25 eV. It stays above half of that from −0.08 to +0.58 eV. Within 1.5 eV of the Fermi level it is lowest (0.20) at −0.25 eV."]}, "run_times": {"this_property": ["Our DFT code, r²SCAN single point with density of states, 2 runs (5 atoms, 392 k-points, 14×14×14 k-mesh for the density of states): 28 to 32 s each on 4 vCPUs (AMD EPYC).", "Of these, the runs added for the analysis of the shells (methods run: r²SCAN) used 2.1 vCPU-minutes.", "Of these, the runs added for the analysis of the Fermi level (methods run: r²SCAN) used 1.9 vCPU-minutes.", "A calculation may also rest on runs that weren't added for it."]}}